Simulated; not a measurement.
{"formula": "Tl3Y2PaS6", "space_group": "C2/m", "property": "band gap", "method": {"name": "HSE06, without phonons or spin–orbit coupling", "program": "dft", "known_error": "In our tests HSE06 left no gap in two magnets that are measured to have one of about 1 eV or more."}, "notes": ["The calculation keeps the crystal's symmetry, so it could miss a gap that needs orbitals or charges to order, or atoms to pair.", "The remaining notes are on the crystal's structure and ground state.", "Few compounds of Pa have been made, so a missing competing phase is likelier than usual.", "A partly filled 5f shell has several states in r²SCAN, and a calculation can end in one that is up to 0.1 eV per atom above the lowest, with another gap and another ranking of the magnetic orders.", "r²SCAN puts the filled 5f levels of protactinium too high and the empty ones too low, which can close a gap, and then makes its magnetic order unreliable.", "r²SCAN+rVV10 can give a metal moments that are too large, or that the real one lacks, and can choose the wrong order."], "caution": "The crystal's structure or ground state is in some doubt; see the notes after the results.", "values": {"band_gap_eV": 0.0}, "structure": {"cell": {"a": 6.895, "b": 11.966, "c": 8.151, "beta": 106.91}, "sites": [["Tl", "2a", 0, 0, 0], ["Tl", "4g", 0, 0.3285, 0], ["Y", "4h", 0, 0.1663, 0.5], ["Pa", "2d", 0, 0.5, 0.5], ["S", "4i", 0.2325, 0, 0.6923], ["S", "8j", 0.2318, 0.3335, 0.69]], "relaxed_in": "r²SCAN+rVV10", "starting_structure": "a calculated one from the Alexandria database"}, "ground_state": {"method": "r²SCAN+rVV10", "program": "dft", "energy_above_hull_meV_per_atom": 77, "band_gap_eV": 0.0, "band_gap_with_spin_orbit_eV": 0.0, "magnetic_order": "ferromagnetic", "kind_of_order_is_decided_in_this_method": false}, "notes_on_the_results": {"notes": ["It isn't counted as a half-metal in HSE06: the minority spin has a gap of 2.58 eV, but the Fermi level lies at or beyond its upper edge.", "The remaining notes are on the crystal's structure and ground state.", "The ground state's moments on protactinium are the spins alone, without the orbital moments that spin–orbit coupling brings. The real moments on protactinium, and their order, may be quite different, or they may vanish.", "The magnetic order is undecided, since the lowest states are too close to rank with confidence."]}, "run_times": {"this_property": ["HSE06 single point with band energies (12 atoms, 48 k-points, bands at 10 k-points, spin-polarised): 15 min on 16 vCPUs (Intel Xeon).", "HSE06 single point with band energies (12 atoms, 48 k-points, bands at 10 k-points, spin-polarised): 3.4 min on 32 vCPUs (AMD EPYC).", "PBEsol+U single point, 3 runs (12 atoms, 12 k-points, spin-polarised): 5 to 56 s each on 4 vCPUs (AMD EPYC), summing to 67 s.", "PBEsol+U search for the lowest filling of the orbitals (12 atoms, 12 k-points, spin-polarised, light settings): 15 s on 4 vCPUs (AMD EPYC).", "Together these used 6.0 vCPU-hours."]}}